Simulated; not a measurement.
{"series": "Ions by the loss of vinyl from M(vinyl)2, in the gas", "what_changes": "the central atom, M", "about": "These values are gathered from the members' own records, and the series may have further members that aren't given here. A pair of members is compared in the methods that have both. The methods disagree on it if two put it in opposite orders, each by more than any stated margin, and it's otherwise too close to tell if one is within that margin. Signs are counted likewise. A percentage is null where the mean size is within the margin. Agreement between methods doesn't show that they're right.", "quantities": [{"quantity": "the threshold at 0 K of dissociative attachment, with the electron on what is lost, in eV", "methods_and_checks": ["A threshold is the least energy that an electron has to bring for the parts at rest, with no barrier or resonance calculated, and a negative one means that the step gives out energy. Single points in PySCF, in a triple-zeta basis with diffuse functions (quadruple zeta for CCSD(T)), on ωB97X-D3(BJ) structures, with a shared spin–orbit shift and, unless the value is vertical, zero-point energy. A member may never have been made. Each ion has the lowest form that any start reached. Other isomers weren't searched for, and may lie lower. Thresholds of attachment aren't checked against measurements."], "members": [{"member": "e⁻ + Mg(vinyl)2 → Mg(vinyl) + C2H3⁻", "ωB97M-V": 2.45, "PBE0-D3(BJ)": 2.36, "r²SCAN-D4": 2.3, "B2GP-PLYP-D3(BJ)": 2.44, "CCSD(T)": 2.45}, {"member": "e⁻ + Zn(vinyl)2 → Zn(vinyl) + C2H3⁻", "ωB97M-V": 2.83, "PBE0-D3(BJ)": 2.86, "r²SCAN-D4": 2.81, "B2GP-PLYP-D3(BJ)": 2.9, "CCSD(T)": 2.96}, {"member": "e⁻ + B(vinyl)2 → B(vinyl) + C2H3⁻", "note": "In the reference determinant of B2GP-PLYP-D3(BJ), B(vinyl)2 is a mixture of spins (⟨S²⟩ is 0.92, against 0.75 for a pure doublet), which makes B2GP-PLYP-D3(BJ) less sure.", "ωB97M-V": 3.33, "PBE0-D3(BJ)": 3.9, "r²SCAN-D4": 4.03, "B2GP-PLYP-D3(BJ)": 3.48, "CCSD(T)": 3.16}, {"member": "e⁻ + Al(vinyl)2 → Al(vinyl) + C2H3⁻", "ωB97M-V": 1.4, "PBE0-D3(BJ)": 1.79, "r²SCAN-D4": 1.88, "B2GP-PLYP-D3(BJ)": 1.69, "CCSD(T)": 1.54}, {"member": "e⁻ + Ga(vinyl)2 → Ga(vinyl) + C2H3⁻", "ωB97M-V": 1.0, "PBE0-D3(BJ)": 1.26, "r²SCAN-D4": 1.29, "B2GP-PLYP-D3(BJ)": 1.19, "CCSD(T)": 1.06}, {"member": "e⁻ + In(vinyl)2 → In(vinyl) + C2H3⁻", "ωB97M-V": 0.71, "PBE0-D3(BJ)": 0.88, "r²SCAN-D4": 0.9, "B2GP-PLYP-D3(BJ)": 0.75, "CCSD(T)": 0.68}, {"member": "e⁻ + Si(vinyl)2 → Si(vinyl) + C2H3⁻", "ωB97M-V": 2.97, "PBE0-D3(BJ)": 2.98, "r²SCAN-D4": 2.85, "B2GP-PLYP-D3(BJ)": 3.06, "CCSD(T)": 2.97}, {"member": "e⁻ + Ge(vinyl)2 → Ge(vinyl) + C2H3⁻", "ωB97M-V": 2.52, "PBE0-D3(BJ)": 2.63, "r²SCAN-D4": 2.55, "B2GP-PLYP-D3(BJ)": 2.67, "CCSD(T)": 2.58}, {"member": "e⁻ + Sn(vinyl)2 → Sn(vinyl) + C2H3⁻", "ωB97M-V": 2.1, "PBE0-D3(BJ)": 2.2, "r²SCAN-D4": 2.13, "B2GP-PLYP-D3(BJ)": 2.23, "CCSD(T)": 2.15}, {"member": "e⁻ + P(vinyl)2 → P(vinyl) + C2H3⁻", "note": "P(vinyl) has 1 further P–C contact at a bonding distance (1.87 Å).", "ωB97M-V": 2.48, "PBE0-D3(BJ)": 2.75, "r²SCAN-D4": 2.76, "B2GP-PLYP-D3(BJ)": 2.58, "CCSD(T)": 2.45}, {"member": "e⁻ + As(vinyl)2 → As(vinyl) + C2H3⁻", "ωB97M-V": 2.38, "PBE0-D3(BJ)": 2.55, "r²SCAN-D4": 2.51, "B2GP-PLYP-D3(BJ)": 2.45, "CCSD(T)": 2.36}, {"member": "e⁻ + Sb(vinyl)2 → Sb(vinyl) + C2H3⁻", "ωB97M-V": 2.02, "PBE0-D3(BJ)": 2.18, "r²SCAN-D4": 2.11, "B2GP-PLYP-D3(BJ)": 2.1, "CCSD(T)": 1.99}, {"member": "e⁻ + Bi(vinyl)2 → Bi(vinyl) + C2H3⁻", "ωB97M-V": 1.52, "PBE0-D3(BJ)": 1.67, "r²SCAN-D4": 1.58, "B2GP-PLYP-D3(BJ)": 1.59, "CCSD(T)": 1.45}, {"member": "e⁻ + Se(vinyl)2 → Se(vinyl) + C2H3⁻", "ωB97M-V": 2.29, "PBE0-D3(BJ)": 2.47, "r²SCAN-D4": 2.37, "B2GP-PLYP-D3(BJ)": 2.43, "CCSD(T)": 2.36}, {"member": "e⁻ + Te(vinyl)2 → Te(vinyl) + C2H3⁻", "ωB97M-V": 1.87, "PBE0-D3(BJ)": 2.06, "r²SCAN-D4": 1.96, "B2GP-PLYP-D3(BJ)": 2.02, "CCSD(T)": 1.94}], "agreement": {"margin": 0.05, "all methods": {"on_each_member's_sign": {"agree": 15, "disagree": 0}, "on_each_pair's_order": {"agree": 94, "disagree": 4, "too_close_to_tell": 7}}, "PBE0-D3(BJ) against ωB97M-V": {"on_each_member's_sign": {"agree": 15, "disagree": 0}, "on_each_pair's_order": {"agree": 99, "disagree": 3, "too_close_to_tell": 3}, "mean_difference": 0.178, "mean_absolute_difference_as_percent_of_the_mean_size": 8.9, "mean_absolute_difference_in_changes_between_members_as_percent_of_their_mean_size": 20.4}, "r²SCAN-D4 against ωB97M-V": {"on_each_member's_sign": {"agree": 15, "disagree": 0}, "on_each_pair's_order": {"agree": 96, "disagree": 3, "too_close_to_tell": 6}, "mean_difference": 0.144, "mean_absolute_difference_as_percent_of_the_mean_size": 8.6, "mean_absolute_difference_in_changes_between_members_as_percent_of_their_mean_size": 28.7}, "B2GP-PLYP-D3(BJ) against ωB97M-V": {"on_each_member's_sign": {"agree": 15, "disagree": 0}, "on_each_pair's_order": {"agree": 99, "disagree": 1, "too_close_to_tell": 5}, "mean_difference": 0.114, "mean_absolute_difference_as_percent_of_the_mean_size": 5.4, "mean_absolute_difference_in_changes_between_members_as_percent_of_their_mean_size": 9.3}, "CCSD(T) against ωB97M-V": {"on_each_member's_sign": {"agree": 15, "disagree": 0}, "on_each_pair's_order": {"agree": 99, "disagree": 1, "too_close_to_tell": 5}, "mean_difference": 0.0153, "mean_absolute_difference_as_percent_of_the_mean_size": 2.9, "mean_absolute_difference_in_changes_between_members_as_percent_of_their_mean_size": 10.7}}}, {"quantity": "the threshold at 0 K of dissociative ionisation, in eV", "methods_and_checks": ["A threshold is the least energy that an electron has to bring for the parts at rest, with no barrier or resonance calculated, and a negative one means that the step gives out energy. Single points in PySCF, in a triple-zeta basis with diffuse functions (quadruple zeta for CCSD(T)), on ωB97X-D3(BJ) structures, with a shared spin–orbit shift and, unless the value is vertical, zero-point energy. A member may never have been made. Each ion has the lowest form that any start reached. Other isomers weren't searched for, and may lie lower. The check that follows covers only the members that are marked as within it. On 16 measured thresholds of dissociative ionisation (of halomethanes, three hydrides and three carbonyls), ωB97M-V is off by a mean of 0.25 eV (2.1%), which passes the limit of 3% that was set beforehand, as do its trends."], "members": [{"member": "e⁻ + Mg(vinyl)2 → Mg(vinyl)⁺ + C2H3 + 2 e⁻", "ωB97M-V": 9.76, "PBE0-D3(BJ)": 9.66, "r²SCAN-D4": 9.56, "B2GP-PLYP-D3(BJ)": 9.73, "CCSD(T)": 9.8}, {"member": "e⁻ + B(vinyl)2 → B(vinyl)⁺ + C2H3 + 2 e⁻", "note": "In the reference determinant of B2GP-PLYP-D3(BJ), B(vinyl)2 is a mixture of spins (⟨S²⟩ is 0.92, against 0.75 for a pure doublet), which makes B2GP-PLYP-D3(BJ) less sure.", "ωB97M-V": 12.57, "PBE0-D3(BJ)": 12.69, "r²SCAN-D4": 12.59, "B2GP-PLYP-D3(BJ)": 12.43, "CCSD(T)": 12.46}, {"member": "e⁻ + Al(vinyl)2 → Al(vinyl)⁺ + C2H3 + 2 e⁻", "ωB97M-V": 9.91, "PBE0-D3(BJ)": 10.01, "r²SCAN-D4": 9.93, "B2GP-PLYP-D3(BJ)": 10.02, "CCSD(T)": 10.12}, {"member": "e⁻ + Ga(vinyl)2 → Ga(vinyl)⁺ + C2H3 + 2 e⁻", "ωB97M-V": 9.59, "PBE0-D3(BJ)": 9.55, "r²SCAN-D4": 9.51, "B2GP-PLYP-D3(BJ)": 9.65, "CCSD(T)": 9.71}, {"member": "e⁻ + In(vinyl)2 → In(vinyl)⁺ + C2H3 + 2 e⁻", "ωB97M-V": 8.93, "PBE0-D3(BJ)": 8.78, "r²SCAN-D4": 8.71, "B2GP-PLYP-D3(BJ)": 8.83, "CCSD(T)": 8.91}, {"member": "e⁻ + Si(vinyl)2 → Si(vinyl)⁺ + C2H3 + 2 e⁻", "ωB97M-V": 10.25, "PBE0-D3(BJ)": 10.37, "r²SCAN-D4": 10.28, "B2GP-PLYP-D3(BJ)": 10.39, "CCSD(T)": 10.44}, {"member": "e⁻ + Ge(vinyl)2 → Ge(vinyl)⁺ + C2H3 + 2 e⁻", "ωB97M-V": 9.96, "PBE0-D3(BJ)": 10.01, "r²SCAN-D4": 9.96, "B2GP-PLYP-D3(BJ)": 10.07, "CCSD(T)": 10.11}, {"member": "e⁻ + Sn(vinyl)2 → Sn(vinyl)⁺ + C2H3 + 2 e⁻", "ωB97M-V": 9.49, "PBE0-D3(BJ)": 9.46, "r²SCAN-D4": 9.4, "B2GP-PLYP-D3(BJ)": 9.51, "CCSD(T)": 9.55}, {"member": "e⁻ + P(vinyl)2 → P(vinyl)⁺ (rearranged) + C2H3 + 2 e⁻", "note": "P(vinyl)⁺ has 1 stretched or broken P–C bond (2.62 Å). So this value isn't comparable with an intact ion's.", "ωB97M-V": 11.89, "PBE0-D3(BJ)": 12.03, "r²SCAN-D4": 11.98, "B2GP-PLYP-D3(BJ)": 11.83, "CCSD(T)": 11.96}, {"member": "e⁻ + As(vinyl)2 → As(vinyl)⁺ + C2H3 + 2 e⁻", "ωB97M-V": 11.27, "PBE0-D3(BJ)": 11.37, "r²SCAN-D4": 11.36, "B2GP-PLYP-D3(BJ)": 11.23, "CCSD(T)": 11.34}, {"member": "e⁻ + Sb(vinyl)2 → Sb(vinyl)⁺ + C2H3 + 2 e⁻", "ωB97M-V": 10.52, "PBE0-D3(BJ)": 10.55, "r²SCAN-D4": 10.5, "B2GP-PLYP-D3(BJ)": 10.45, "CCSD(T)": 10.53}, {"member": "e⁻ + Bi(vinyl)2 → Bi(vinyl)⁺ + C2H3 + 2 e⁻", "ωB97M-V": 9.65, "PBE0-D3(BJ)": 9.66, "r²SCAN-D4": 9.6, "B2GP-PLYP-D3(BJ)": 9.58, "CCSD(T)": 9.6}, {"member": "e⁻ + Se(vinyl)2 → Se(vinyl)⁺ (rearranged) + C2H3 + 2 e⁻", "note": "Se(vinyl)⁺ has 1 new Se–C contact at a bonding distance (2.01 Å). So this value isn't comparable with an intact ion's. The triplet of Se(vinyl)⁺ lies too close to its singlet to be sure of its spin.", "ωB97M-V": 11.54, "PBE0-D3(BJ)": 11.48, "r²SCAN-D4": 11.32, "B2GP-PLYP-D3(BJ)": 11.48, "CCSD(T)": 11.48}, {"member": "e⁻ + Te(vinyl)2 → Te(vinyl)⁺ + C2H3 + 2 e⁻", "ωB97M-V": 10.84, "PBE0-D3(BJ)": 10.79, "r²SCAN-D4": 10.6, "B2GP-PLYP-D3(BJ)": 10.82, "CCSD(T)": 10.87}], "agreement": {"margin": 0.05, "all methods": {"on_each_member's_sign": {"agree": 14, "disagree": 0}, "on_each_pair's_order": {"agree": 85, "disagree": 1, "too_close_to_tell": 5}}, "PBE0-D3(BJ) against ωB97M-V": {"on_each_member's_sign": {"agree": 14, "disagree": 0}, "on_each_pair's_order": {"agree": 89, "disagree": 0, "too_close_to_tell": 2}, "mean_difference": 0.0171, "mean_absolute_difference_as_percent_of_the_mean_size": 0.8, "mean_absolute_difference_in_changes_between_members_as_percent_of_their_mean_size": 8.9}, "r²SCAN-D4 against ωB97M-V": {"on_each_member's_sign": {"agree": 14, "disagree": 0}, "on_each_pair's_order": {"agree": 87, "disagree": 0, "too_close_to_tell": 4}, "mean_difference": -0.0621, "mean_absolute_difference_as_percent_of_the_mean_size": 0.9, "mean_absolute_difference_in_changes_between_members_as_percent_of_their_mean_size": 11.2}, "B2GP-PLYP-D3(BJ) against ωB97M-V": {"on_each_member's_sign": {"agree": 14, "disagree": 0}, "on_each_pair's_order": {"agree": 89, "disagree": 1, "too_close_to_tell": 1}, "mean_difference": -0.0107, "mean_absolute_difference_as_percent_of_the_mean_size": 0.7, "mean_absolute_difference_in_changes_between_members_as_percent_of_their_mean_size": 8.2}, "CCSD(T) against ωB97M-V": {"on_each_member's_sign": {"agree": 14, "disagree": 0}, "on_each_pair's_order": {"agree": 88, "disagree": 1, "too_close_to_tell": 2}, "mean_difference": 0.0507, "mean_absolute_difference_as_percent_of_the_mean_size": 0.8, "mean_absolute_difference_in_changes_between_members_as_percent_of_their_mean_size": 9.2}}}, {"quantity": "the threshold at 0 K of dissociative attachment, with the electron on what remains, in eV", "methods_and_checks": ["A threshold is the least energy that an electron has to bring for the parts at rest, with no barrier or resonance calculated, and a negative one means that the step gives out energy. Single points in PySCF, in a triple-zeta basis with diffuse functions (quadruple zeta for CCSD(T)), on ωB97X-D3(BJ) structures, with a shared spin–orbit shift and, unless the value is vertical, zero-point energy. A member may never have been made. Each ion has the lowest form that any start reached. Other isomers weren't searched for, and may lie lower. Thresholds of attachment aren't checked against measurements."], "members": [{"member": "e⁻ + Mg(vinyl)2 → Mg(vinyl)⁻ + C2H3", "ωB97M-V": 2.15, "PBE0-D3(BJ)": 1.96, "r²SCAN-D4": 1.91, "B2GP-PLYP-D3(BJ)": 2.14, "CCSD(T)": 2.07}, {"member": "e⁻ + B(vinyl)2 → B(vinyl)⁻ + C2H3", "note": "In the reference determinant of B2GP-PLYP-D3(BJ), B(vinyl)2 is a mixture of spins (⟨S²⟩ is 0.92, against 0.75 for a pure doublet), which makes B2GP-PLYP-D3(BJ) less sure.", "ωB97M-V": 3.41, "PBE0-D3(BJ)": 3.61, "r²SCAN-D4": 3.53, "B2GP-PLYP-D3(BJ)": 3.48, "CCSD(T)": 3.29}, {"member": "e⁻ + Al(vinyl)2 → Al(vinyl)⁻ + C2H3", "ωB97M-V": 2.11, "PBE0-D3(BJ)": 2.04, "r²SCAN-D4": 1.93, "B2GP-PLYP-D3(BJ)": 2.22, "CCSD(T)": 2.07}, {"member": "e⁻ + Ga(vinyl)2 → Ga(vinyl)⁻ + C2H3", "ωB97M-V": 1.71, "PBE0-D3(BJ)": 1.62, "r²SCAN-D4": 1.47, "B2GP-PLYP-D3(BJ)": 1.78, "CCSD(T)": 1.67}, {"member": "e⁻ + In(vinyl)2 → In(vinyl)⁻ + C2H3", "ωB97M-V": 1.2, "PBE0-D3(BJ)": 1.07, "r²SCAN-D4": 0.95, "B2GP-PLYP-D3(BJ)": 1.16, "CCSD(T)": 1.11}, {"member": "e⁻ + Si(vinyl)2 → Si(vinyl)⁻ + C2H3", "ωB97M-V": 2.7, "PBE0-D3(BJ)": 2.32, "r²SCAN-D4": 2.04, "B2GP-PLYP-D3(BJ)": 2.62, "CCSD(T)": 2.52}, {"member": "e⁻ + Ge(vinyl)2 → Ge(vinyl)⁻ + C2H3", "ωB97M-V": 2.25, "PBE0-D3(BJ)": 2.02, "r²SCAN-D4": 1.76, "B2GP-PLYP-D3(BJ)": 2.28, "CCSD(T)": 2.16}, {"member": "e⁻ + Sn(vinyl)2 → Sn(vinyl)⁻ + C2H3", "ωB97M-V": 1.81, "PBE0-D3(BJ)": 1.61, "r²SCAN-D4": 1.36, "B2GP-PLYP-D3(BJ)": 1.84, "CCSD(T)": 1.73}, {"member": "e⁻ + P(vinyl)2 → P(vinyl)⁻ (rearranged) + C2H3", "note": "P(vinyl)⁻ has 1 stretched or broken P–C bond (2.88 Å). So this value isn't comparable with an intact ion's.", "ωB97M-V": 2.49, "PBE0-D3(BJ)": 2.45, "r²SCAN-D4": 2.29, "B2GP-PLYP-D3(BJ)": 2.41, "CCSD(T)": 2.4}, {"member": "e⁻ + As(vinyl)2 → As(vinyl)⁻ + C2H3", "ωB97M-V": 2.05, "PBE0-D3(BJ)": 2.04, "r²SCAN-D4": 1.89, "B2GP-PLYP-D3(BJ)": 2.03, "CCSD(T)": 1.98}, {"member": "e⁻ + Sb(vinyl)2 → Sb(vinyl)⁻ + C2H3", "ωB97M-V": 1.55, "PBE0-D3(BJ)": 1.53, "r²SCAN-D4": 1.38, "B2GP-PLYP-D3(BJ)": 1.56, "CCSD(T)": 1.48}, {"member": "e⁻ + Bi(vinyl)2 → Bi(vinyl)⁻ + C2H3", "ωB97M-V": 1.03, "PBE0-D3(BJ)": 1.02, "r²SCAN-D4": 0.88, "B2GP-PLYP-D3(BJ)": 1.06, "CCSD(T)": 0.96}, {"member": "e⁻ + Se(vinyl)2 → Se(vinyl)⁻ + C2H3", "ωB97M-V": 0.98, "PBE0-D3(BJ)": 0.99, "r²SCAN-D4": 0.81, "B2GP-PLYP-D3(BJ)": 0.99, "CCSD(T)": 0.95}, {"member": "e⁻ + Te(vinyl)2 → Te(vinyl)⁻ + C2H3", "ωB97M-V": 0.68, "PBE0-D3(BJ)": 0.69, "r²SCAN-D4": 0.51, "B2GP-PLYP-D3(BJ)": 0.73, "CCSD(T)": 0.65}], "agreement": {"margin": 0.05, "all methods": {"on_each_member's_sign": {"agree": 14, "disagree": 0}, "on_each_pair's_order": {"agree": 80, "disagree": 6, "too_close_to_tell": 5}}, "PBE0-D3(BJ) against ωB97M-V": {"on_each_member's_sign": {"agree": 14, "disagree": 0}, "on_each_pair's_order": {"agree": 82, "disagree": 2, "too_close_to_tell": 7}, "mean_difference": -0.0821, "mean_absolute_difference_as_percent_of_the_mean_size": 6.1, "mean_absolute_difference_in_changes_between_members_as_percent_of_their_mean_size": 17.9}, "r²SCAN-D4 against ωB97M-V": {"on_each_member's_sign": {"agree": 14, "disagree": 0}, "on_each_pair's_order": {"agree": 81, "disagree": 5, "too_close_to_tell": 5}, "mean_difference": -0.244, "mean_absolute_difference_as_percent_of_the_mean_size": 14.0, "mean_absolute_difference_in_changes_between_members_as_percent_of_their_mean_size": 22.2}, "B2GP-PLYP-D3(BJ) against ωB97M-V": {"on_each_member's_sign": {"agree": 14, "disagree": 0}, "on_each_pair's_order": {"agree": 89, "disagree": 0, "too_close_to_tell": 2}, "mean_difference": 0.0129, "mean_absolute_difference_as_percent_of_the_mean_size": 2.5, "mean_absolute_difference_in_changes_between_members_as_percent_of_their_mean_size": 7.4}, "CCSD(T) against ωB97M-V": {"on_each_member's_sign": {"agree": 14, "disagree": 0}, "on_each_pair's_order": {"agree": 89, "disagree": 0, "too_close_to_tell": 2}, "mean_difference": -0.0771, "mean_absolute_difference_as_percent_of_the_mean_size": 4.1, "mean_absolute_difference_in_changes_between_members_as_percent_of_their_mean_size": 4.9}}}]}